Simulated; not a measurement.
{"formula": "Ge8Se7S", "space_group": "P-1", "property": "point defect", "of": {"defect": "S vacancy"}, "method": {"name": "r²SCAN+rVV10 supercell at one k-point, searched from several starting structures in PBEsol, corrected for its size, and set against HSE06's band edges, with the energies of the states that are stable or nearly so from a larger supercell of 192 atoms", "program": "VASP 6.6.1, with our DFT code for the band edges and the permittivity, and pydefect 0.10.1 for the correction", "known_error": "Seven anion vacancies' levels were 0.6 eV from measured ones on average; formation energies were 0.5 eV off for Schottky and Frenkel pairs, nearly all in halides, and a like calculation of neutral oxygen vacancies was 0.8 eV off; those tests had no larger supercell."}, "notes": ["Charges from +2 to −2 were calculated, in a supercell of 96 atoms whose images lie 12.4 Å apart. There, at one mean-value k-point, away from Γ, VASP relaxed 15 defect structures with PBEsol, and then, with r²SCAN+rVV10, the best at each charge that the defect held. A relaxation stops, often at its first step in the second functional, once it is predicted to gain under 4 meV more in the first or 8 meV in the second, and that gain is counted. One that runs out of steps may have up to 50 meV left. The size correction (after Kumagai and Oba) uses a static permittivity of 17 to 22 by axis."], "caution": "The crystal's structure or ground state is in some doubt; see the notes after the results.", "structure": {"cell": {"a": 8.805, "b": 8.805, "c": 11.539, "alpha": 73.81, "beta": 73.65, "gamma": 62.17}, "sites": [["Ge", "2i", 0.088, 0.2162, 0.1227], ["Ge", "2i", 0.0898, 0.4721, 0.6256], ["Ge", "2i", 0.1533, 0.0244, 0.8768], ["Ge", "2i", 0.1587, 0.7781, 0.3762], ["Ge", "2i", 0.3332, 0.7267, 0.6297], ["Ge", "2i", 0.3495, 0.4641, 0.1214], ["Ge", "2i", 0.4004, 0.2845, 0.8785], ["Ge", "2i", 0.409, 0.0274, 0.3754], ["Se", "2i", 0.0305, 0.5211, 0.1459], ["Se", "2i", 0.1023, 0.0964, 0.3512], ["Se", "2i", 0.1471, 0.1537, 0.6481], ["Se", "2i", 0.2808, 0.7701, 0.1469], ["Se", "2i", 0.358, 0.3437, 0.3496], ["Se", "2i", 0.3936, 0.4076, 0.6505], ["Se", "2i", 0.4698, 0.9778, 0.8529], ["S", "2i", 0.2156, 0.7361, 0.8467]], "relaxed_in": "r²SCAN+rVV10", "starting_structure": "an ordered model of a disordered alloy, made by putting other elements into a structure from the Materials Project or the Crystallography Open Database and relaxing it with the learned potential PET-OMat"}, "values": {"host_band_gap_eV": 1.41, "stable_charges": [2, 0, -1, -2], "further_charges_may_be_stable": true, "transition_levels": [{"charges": "+2/0", "above_valence_band_eV": 0.42, "below_conduction_band_eV": 0.99}, {"charges": "0/-1", "above_valence_band_eV": 0.81, "below_conduction_band_eV": 0.6}, {"charges": "-1/-2", "above_valence_band_eV": 0.98, "below_conduction_band_eV": 0.43}], "formation_energy_with_fermi_level_at_valence_band_top_eV": {"+2": 1.02, "+1": 1.5, "0": 1.86, "-1": 2.67, "-2": 3.65}, "formation_energy_with_fermi_level_in_mid_gap_eV": 1.86, "growth_for_these_energies": {"favours_the_defect": "most", "chemical_potentials_from_elements_at_0_K_eV": {"S": -0.6}, "in_equilibrium_with": ["the phases into which the crystal would decompose, in its place", "elemental Ge", "solid GeS₂ from the Materials Project"]}, "unpaired_electrons": {"+2": 0, "0": 0, "-1": 1, "-2": 0}, "capture_of_a_carrier": {"charge_before": -1, "captures": "hole", "zero_phonon_line_eV": 0.81, "relaxation_energy_eV": 0.43, "mean_phonon_energy_meV": 11, "huang_rhys_factor": 39.7, "classical_barrier_to_nonradiative_capture_eV": 0.09, "emission_peak_if_radiative_eV": 0.39, "emission_width_at_300_K_eV": 0.35}}, "ground_state": {"method": "r²SCAN+rVV10", "program": "our DFT code", "energy_above_hull_meV_per_atom": 30, "magnetic_order": "none"}, "notes_on_the_results": {"notes": ["Aligned by the mean electrostatic potential, HSE06's valence-band top lies 0.14 eV below r²SCAN+rVV10's, and its conduction-band bottom 0.20 eV above r²SCAN+rVV10's, whose gap is 1.07 eV with the supercell's settings. Unless it is said below, a deep level stays put while those edges move, so its depth changes by that edge's shift.", "With r²SCAN+rVV10, VASP also relaxed the states that are stable or nearly so in a larger supercell, of 192 atoms whose images lie 16.4 Å apart, and corrected them likewise. That changed their energies by −0.06 eV at +2, 0.00 eV at +1, −0.01 eV at 0, −0.03 eV at −1 and −0.01 eV at −2. The results include those changes, while the structures, the relaxation that follows a capture and any other state's energy are the first cell's. Counting from the valence-band top, the first cell alone gave (+2/0) at 0.39 eV; (0/−1) at 0.83 eV; (−1/−2) at 0.96 eV.", "The level (+2/0) takes more than one electron at once, but there the charge +1 lies 0.05 eV higher, so near that a negative U isn't shown.", "At a charge of +2, its 3 nearest Ge (at first 2.44 Å away) move by 0.6 to 0.9 Å outwards. At a charge of 0, its 3 nearest Ge (at first 2.44 Å away) move about 0.35 Å inwards. At a charge of −1, with one unpaired electron and 38% of the atoms' spin on one Ge, one Ge atom nearby moves 1.8 Å towards the site, and then has 2 Ge at 2.58 to 2.64 Å and 1 Se at 2.62 Å. At a charge of −2, one Ge atom nearby moves 1.9 Å, into the empty site, and then has 2 Ge at 2.59 Å and 1 Se at 2.71 Å.", "These energies put the crystal 30 meV per atom above its competing phases of other formulas, which is within the functional's error, so it is taken as level with them, which narrows the chemical potentials' range or fixes them.", "At a charge of −1 the defect can capture a hole from the valence-band top, which frees 0.81 eV. The atoms then move, by 15.3 amu^½ Å in mass-weighted distance, and give 0.43 eV to phonons, so the emission peaks at 0.39 eV. Of that relaxation, 0.04 eV is the correction for the cell's size, mostly for the ions' polarisation beyond it. The motion and its forces are only those within the cell. By the forces that set off that motion, the phonons' mean energy is 11 meV, and so the Huang–Rhys factor is 40. That makes the band 0.16 eV wide at half its height in the cold, and 0.35 eV at 300 K. The two states' parabolas cross 0.09 eV up, which is the classical barrier to capture without light. Any error in HSE06's gap passes into these energies. Stiff modes rule the phonons' mean energy, so the Huang–Rhys factor is a lower bound. In our tests in GaN, this method's emission peaks were 0.15 to 0.9 eV too low.", "The charge −1 is stable by only 0.08 eV, which is within this method's error, so it may not be stable at all. At a charge of −2 it has in effect become Ge on S's site beside a vacancy of Ge. No barrier to that change was calculated, so a plain vacancy may persist, with other levels. Only the nearest neighbours are listed, so longer bonds may be left out.", "The remaining notes are on the crystal's structure and ground state.", "At its size, the gap in r²SCAN+rVV10 is typically 20 to 40% too narrow, by our tests, and can be under half the real one."]}, "run_times": {"this_property": ["Our DFT code, r²SCAN single point, 2 runs (32 atoms): 56 s (18 k-points) and 95 s (60 k-points) on 4 vCPUs (Intel Xeon).", "Our DFT code, r²SCAN single point with band energies (32 atoms, 18 k-points, bands at 68 k-points): 4 s on one H100 GPU.", "Our DFT code, r²SCAN single point with band energies, 2 runs (32 atoms): 54 s (32 k-points, bands at 4 k-points) and 77 s (18 k-points, bands at 52 k-points) on 4 vCPUs (Intel Xeon 6975P-C).", "Our DFT code, HSE06 single point with band energies (32 atoms, 12 k-points, bands at 9 k-points): 14 min on 32 vCPUs (Intel Xeon).", "Our DFT code, r²SCAN DFPT Γ-point phonons, permittivity and Born charges with their ground state (32 atoms, 48 k-points, 100-point k-mesh for the density and further k-points of its own for the field's response): 9.6 min on 32 vCPUs (AMD EPYC).", "pydefect, finite-size charge corrections, 19 runs: 2 to 4 s each on 4 vCPUs (AMD EPYC), summing to 53 s.", "Its runs, timed or not, include those on the perfect crystal, and any on an element, but not those behind its hull of competing phases."]}}